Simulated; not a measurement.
{"material": "amorphous SiO₂/largely crystalline HfO₂ with an oxide layer of 75% Th and 25% Ba", "family": "dipole layers between amorphous silica and largely crystalline hafnia", "design": {"dopant": "Th", "codopant": "Ba", "share": 25}, "added_cations_1e14_per_cm2": {"Ba": 1.81, "Th": 5.44}, "method": "Learned potentials made this structure. NEP89 quenched the two films, and PET-MAD relaxed them, and then, with every mass set to 25 u, melted the middle of the stack at 5000 K, held it at 3200 K for 4.5 ps, cooled it to 1400 K in 9 ps and then to 100 K, and relaxed it. r²SCAN at 500 eV (PAW, Γ point, dipole correction) then relaxed it for up to 12 steps, towards 0.12 eV/Å. Atoms tagged 0 stayed where the potentials put them, and those tagged 2 moved as one body. The undoped stacks' and crystalline oxides' values were calculated beforehand in the DFT code, with the same PAW files. A threshold shift is the vacuum step of a blank, which is the same stack with a layer of HfO₂, less this stack's.", "check_against_measurements": "This method missed its check: for six elements, differences between mean shifts were 0.32 V off, where 0.25 was allowed and predicting no change gives 0.44. That supports a large change's direction, and not its size. The other quantities are unchecked. No measured shift was compared for Ba. No measured shift was compared for Th.", "limits": "There is no silicon channel, gate metal or fixed charge, and the layer was put at the interface by hand. The potentials have no explicit long-range electrostatics. PET-MAD's energies favour large dipoles more than r²SCAN's do, so it probably exaggerates differences between layers. The slab's free faces can set its gap. The melt's height is fixed by an assumed volume for each oxide, which the added thickness mostly repeats.", "note": "This is one small glass. Its step scatters from glass to glass by 0.6 to 1.2 V, depending on the layer, so only the mean of many is a prediction. A state's shares are as the DFT code divides it among the atoms, and another division would give other shares.", "zero_of_the_shifts": "The blank only adds HfO₂ to HfO₂, which should shift nothing, yet its vacuum step lies 0.26 ± 0.05 V from that of the stack with no layer, for an unknown cause. So the zero of these shifts is unsure by about that much, and those from the blank were mostly more negative than the measured ones.", "threshold_shift_of_all_cells_V": {"mean": -0.793, "standard_error": 0.072, "cells": 128, "mean_from_the_stack_with_no_layer": -0.529}, "r2SCAN": {"vacuum_step_hafnia_less_silica_eV": -0.538, "slab_gap_eV": 4.16, "highest_filled_state_shares": {"O": 0.94, "Si": 0.0, "Hf": 0.03, "Ba": 0.01, "Th": 0.02}, "lowest_empty_state_shares": {"O": 0.39, "Si": 0.0, "Hf": 0.61, "Ba": 0.0, "Th": 0.0}, "threshold_shift_V": -0.844, "largest_force_left_eV_per_angstrom": 0.079, "dopants": {"Ba": {"effective_coordination_number": 6.27, "oxygen_bond_angstrom": 2.804, "share_of_its_oxygens_on_Si": 0.79, "share_of_its_oxygens_on_Hf": 0.36}, "Th": {"effective_coordination_number": 6.58, "oxygen_bond_angstrom": 2.385, "share_of_its_oxygens_on_Si": 0.61, "share_of_its_oxygens_on_Hf": 0.39}}, "Si_O_Si_bridges": 38, "oxygens_on_one_Si": 20, "O_O_bonds": 0}, "structure_from_the_learned_potentials": {"cell_angstrom": [10.5, 10.5, 30.0], "elements": "O O O O O O O O Si O Si O O O Si O Si O O Si O Si O O Si Si Si O O O Si O O O Si O Si O O O Si O O O O O O O O Si Si Si Si O Si O O O O Si O O Si O Si O Si O O O Si Si Hf O O Hf Hf O O O O Hf O O O O O Hf O Hf O O O O Hf O O Hf O Hf O Hf O O O O O O Hf O O O O Hf Hf Hf O Hf O O Hf O O O Hf O Hf O O O Hf Hf O O Hf O Hf O O O Hf O Hf O Ba Th O O O O Th O O O Th Ba Th O O O O Th O O O Th", "tags": "0010101011011011001010000001111001010101011010001010001011110011101010112121222212122121111211212112121222112222121121221121221221221121111212111111111111111111111111", "positions_angstrom": [[5.346, 7.885, 5.766], [6.791, 5.822, 6.166], [9.8, 2.308, 10.779], [0.037, 2.566, 6.982], [5.562, 4.355, 12.269], [3.437, 4.273, 8.401], [7.361, 6.445, 12.433], [1.665, 0.792, 6.014], [1.781, 7.13, 13.648], [5.881, 0.533, 10.418], [1.586, 2.216, 6.776], [7.369, 4.917, 10.301], [0.521, 0.005, 11.309], [2.336, 8.826, 7.512], [7.098, 10.284, 9.623], [1.655, 3.465, 10.098], [7.77, 0.373, 6.614], [4.191, 5.452, 6.142], [4.869, 1.861, 12.586], [1.474, 7.513, 7.988], [3.324, 0.059, 11.414], [8.383, 5.905, 6.436], [7.542, 0.557, 8.21], [5.347, 9.317, 7.962], [9.937, 8.491, 6.226], [5.214, 8.133, 9.077], [2.143, 9.734, 6.151], [0.498, 4.308, 12.254], [1.83, 6.302, 18.724], [4.078, 8.042, 10.19], [9.584, 0.793, 11.303], [5.153, 6.782, 8.161], [8.458, 3.424, 8.301], [1.956, 2.021, 12.305], [2.932, 2.97, 9.216], [1.651, 10.27, 13.651], [5.375, 6.476, 6.564], [2.626, 5.734, 13.863], [8.534, 5.994, 8.061], [2.172, 7.774, 12.141], [9.028, 3.075, 6.803], [6.692, 0.685, 14.239], [9.934, 4.846, 9.966], [8.937, 9.77, 6.315], [3.202, 5.639, 11.012], [9.098, 7.178, 5.689], [3.725, 9.862, 5.71], [1.899, 6.135, 7.209], [8.55, 10.366, 10.412], [8.52, 4.809, 9.171], [8.803, 1.376, 16.273], [2.922, 4.879, 6.97], [5.168, 9.394, 6.334], [10.449, 7.977, 7.68], [8.054, 10.41, 13.903], [0.84, 8.941, 5.447], [6.694, 8.654, 9.745], [10.204, 1.164, 17.102], [9.091, 0.08, 15.196], [2.406, 2.868, 15.607], [6.382, 10.398, 5.9], [2.355, 1.893, 8.162], [2.812, 7.151, 10.766], [4.028, 2.378, 10.217], [4.559, 1.133, 11.197], [8.192, 1.866, 6.106], [1.893, 0.431, 12.215], [2.261, 3.598, 6.178], [1.629, 7.332, 9.599], [8.988, 4.465, 5.951], [0.208, 3.672, 10.824], [7.031, 4.94, 11.928], [4.294, 2.609, 24.128], [7.378, 2.809, 18.817], [3.005, 4.362, 24.498], [5.862, 4.167, 18.954], [1.629, 4.361, 23.028], [0.507, 9.612, 22.732], [8.286, 6.104, 22.538], [8.281, 9.606, 22.537], [7.387, 1.04, 16.968], [4.291, 9.609, 24.129], [4.595, 7.34, 19.78], [5.76, 6.11, 22.73], [5.445, 7.859, 24.549], [7.024, 4.37, 20.9], [3.033, 9.61, 22.546], [8.716, 6.803, 17.149], [9.397, 7.308, 19.348], [6.408, 0.821, 18.684], [2.185, 2.432, 18.75], [8.251, 7.858, 24.49], [7.498, 0.821, 20.656], [8.571, 2.723, 15.36], [1.628, 7.862, 23.03], [1.672, 9.688, 18.011], [3.0, 0.86, 24.5], [5.637, 8.117, 18.261], [1.679, 7.75, 20.826], [4.297, 6.109, 24.126], [9.524, 4.604, 20.194], [6.88, 4.361, 23.023], [7.288, 7.847, 20.966], [0.192, 7.862, 24.553], [5.447, 4.36, 24.551], [3.003, 7.862, 24.502], [4.222, 7.537, 17.049], [3.801, 3.308, 14.725], [9.54, 9.609, 24.121], [3.037, 6.113, 22.545], [0.509, 2.612, 22.732], [5.756, 9.612, 22.733], [9.776, 5.06, 17.121], [9.541, 2.61, 24.122], [6.917, 7.097, 14.388], [0.991, 0.814, 19.117], [5.443, 0.861, 24.553], [3.245, 2.685, 20.432], [8.25, 0.862, 24.486], [0.19, 0.86, 24.55], [0.782, 8.086, 18.974], [10.108, 2.174, 19.564], [8.252, 4.363, 24.499], [10.288, 9.768, 19.856], [6.873, 0.861, 23.021], [8.283, 2.618, 22.538], [8.422, 9.446, 20.444], [0.512, 6.112, 22.737], [0.194, 4.359, 24.552], [7.303, 9.436, 18.848], [1.626, 0.861, 23.028], [9.541, 6.108, 24.124], [2.312, 4.1, 16.697], [7.094, 5.99, 18.67], [6.875, 7.861, 23.02], [1.969, 1.014, 20.851], [3.087, 6.266, 20.404], [10.245, 8.118, 17.041], [4.252, 4.542, 20.098], [3.035, 2.607, 22.546], [8.163, 6.074, 20.415], [5.757, 2.612, 22.732], [8.503, 2.831, 20.447], [1.881, 4.321, 20.813], [4.475, 9.797, 15.322], [9.885, 4.542, 14.398], [5.151, 4.319, 17.192], [2.099, 8.055, 14.95], [4.988, 2.122, 19.509], [8.65, 6.282, 15.192], [3.073, 3.917, 12.458], [7.882, 8.847, 13.581], [6.174, 5.146, 14.815], [5.046, 10.038, 17.949], [4.068, 5.762, 15.814], [9.503, 7.752, 11.494], [0.753, 4.25, 18.567], [8.008, 3.959, 12.856], [2.423, 1.282, 15.967], [5.028, 7.511, 14.417], [6.961, 7.718, 16.541], [6.257, 3.002, 14.206], [1.104, 3.211, 14.671], [0.212, 6.751, 13.56], [8.892, 0.741, 12.755], [0.9, 9.911, 15.777]]}, "structure_after_r2SCAN": {"cell_angstrom": [10.5, 10.5, 30.0], "elements": "O O O O O O O O Si O Si O O O Si O Si O O Si O Si O O Si Si Si O O O Si O O O Si O Si O O O Si O O O O O O O O Si Si Si Si O Si O O O O Si O O Si O Si O Si O O O Si Si Hf O O Hf Hf O O O O Hf O O O O O Hf O Hf O O O O Hf O O Hf O Hf O Hf O O O O O O Hf O O O O Hf Hf Hf O Hf O O Hf O O O Hf O Hf O O O Hf Hf O O Hf O Hf O O O Hf O Hf O Ba Th O O O O Th O O O Th Ba Th O O O O Th O O O Th", "tags": "0010101011011011001010000001111001010101011010001010001011110011101010112121222212122121111211212112121222112222121121221121221221221121111212111111111111111111111111", "positions_angstrom": [[5.346, 7.885, 5.766], [6.791, 5.822, 6.166], [9.867, 2.347, 10.684], [0.037, 2.566, 6.982], [5.687, 4.462, 12.29], [3.437, 4.273, 8.401], [7.558, 6.54, 12.365], [1.665, 0.792, 6.014], [2.065, 7.233, 13.656], [5.961, 0.579, 10.414], [1.586, 2.216, 6.776], [7.361, 4.941, 10.27], [0.625, 0.022, 11.138], [2.336, 8.826, 7.512], [7.142, 10.279, 9.63], [1.669, 3.529, 10.043], [7.77, 0.373, 6.614], [4.191, 5.452, 6.142], [4.95, 1.924, 12.553], [1.474, 7.513, 7.988], [3.42, 0.085, 11.353], [8.383, 5.905, 6.436], [7.542, 0.557, 8.21], [5.347, 9.317, 7.962], [9.937, 8.491, 6.226], [5.214, 8.133, 9.077], [2.143, 9.734, 6.151], [0.572, 4.387, 12.212], [2.41, 6.488, 18.582], [4.085, 8.062, 10.175], [9.692, 0.822, 11.188], [5.153, 6.782, 8.161], [8.458, 3.424, 8.301], [2.01, 2.062, 12.124], [2.932, 2.97, 9.216], [1.675, 10.332, 13.515], [5.375, 6.476, 6.564], [2.95, 5.863, 13.83], [8.534, 5.994, 8.061], [2.28, 7.84, 12.106], [9.028, 3.075, 6.803], [6.93, 0.76, 14.158], [9.937, 4.879, 9.959], [8.937, 9.77, 6.315], [3.227, 5.642, 10.982], [9.098, 7.178, 5.689], [3.725, 9.862, 5.71], [1.899, 6.135, 7.209], [8.617, 10.37, 10.376], [8.52, 4.809, 9.171], [9.116, 1.511, 16.165], [2.922, 4.879, 6.97], [5.168, 9.394, 6.334], [10.449, 7.977, 7.68], [8.304, 10.5, 13.832], [0.84, 8.941, 5.447], [6.695, 8.665, 9.737], [10.509, 1.311, 16.984], [9.342, 0.194, 15.118], [2.78, 3.001, 15.527], [6.382, 10.398, 5.9], [2.355, 1.893, 8.162], [2.849, 7.152, 10.741], [4.077, 2.406, 10.179], [4.638, 1.18, 11.173], [8.192, 1.866, 6.106], [1.967, 0.474, 12.078], [2.261, 3.598, 6.178], [1.639, 7.337, 9.599], [8.988, 4.465, 5.951], [0.251, 3.719, 10.799], [7.153, 5.036, 11.907], [4.927, 2.826, 24.006], [7.931, 2.992, 18.687], [3.638, 4.579, 24.376], [6.407, 4.362, 18.842], [2.261, 4.577, 22.906], [1.139, 9.828, 22.61], [8.919, 6.321, 22.416], [8.913, 9.822, 22.415], [7.665, 1.245, 16.824], [4.923, 9.826, 24.007], [5.212, 7.493, 19.74], [6.392, 6.326, 22.608], [6.077, 8.076, 24.427], [7.599, 4.57, 20.782], [3.665, 9.826, 22.424], [9.164, 6.957, 17.03], [9.975, 7.46, 19.236], [6.899, 1.002, 18.628], [2.722, 2.636, 18.649], [8.883, 8.074, 24.368], [8.047, 1.024, 20.566], [8.929, 2.856, 15.255], [2.26, 8.078, 22.908], [2.15, 9.868, 17.874], [3.632, 1.076, 24.378], [6.16, 8.312, 18.185], [2.266, 7.956, 20.688], [4.929, 6.326, 24.004], [10.074, 4.781, 20.078], [7.512, 4.577, 22.901], [7.879, 8.058, 20.841], [0.824, 8.078, 24.431], [6.079, 4.576, 24.429], [3.635, 8.079, 24.38], [4.699, 7.747, 17.04], [4.19, 3.416, 14.707], [10.172, 9.826, 23.999], [3.669, 6.33, 22.423], [1.141, 2.828, 22.61], [6.388, 9.828, 22.611], [10.309, 5.247, 16.95], [10.174, 2.827, 24.0], [7.208, 7.217, 14.33], [1.575, 0.995, 19.039], [6.075, 1.077, 24.431], [3.8, 2.91, 20.314], [8.882, 1.078, 24.364], [0.822, 1.077, 24.428], [1.33, 8.261, 18.854], [10.673, 2.344, 19.462], [8.885, 4.579, 24.377], [10.863, 9.944, 19.767], [7.505, 1.078, 22.899], [8.916, 2.835, 22.416], [8.986, 9.658, 20.315], [1.144, 6.329, 22.615], [0.826, 4.575, 24.43], [7.869, 9.65, 18.718], [2.258, 1.077, 22.906], [10.173, 6.325, 24.002], [2.652, 4.238, 16.594], [7.664, 6.163, 18.542], [7.508, 8.078, 22.898], [2.565, 1.201, 20.742], [3.662, 6.463, 20.282], [10.694, 8.279, 16.921], [4.833, 4.741, 20.027], [3.667, 2.824, 22.424], [8.724, 6.272, 20.297], [6.389, 2.828, 22.611], [9.05, 3.012, 20.314], [2.451, 4.541, 20.692], [4.805, 9.967, 15.388], [10.207, 4.658, 14.399], [5.546, 4.544, 17.165], [2.466, 8.197, 14.9], [5.533, 2.345, 19.414], [8.913, 6.345, 15.125], [3.193, 3.932, 12.467], [8.2, 8.931, 13.513], [6.419, 5.308, 14.769], [5.51, 10.221, 17.991], [4.413, 5.968, 15.778], [9.782, 7.785, 11.511], [1.263, 4.456, 18.486], [8.152, 4.05, 12.795], [2.75, 1.426, 15.892], [5.345, 7.704, 14.416], [7.411, 7.918, 16.461], [6.498, 3.103, 14.134], [1.601, 3.37, 14.457], [0.501, 6.824, 13.653], [9.101, 0.838, 12.678], [1.179, 10.045, 15.691]]}, "run_times": ["melt and quench of 2 cells with the learned potential PET-MAD, 64 runs (166 atoms): 2,287 to 4,981 s each on 4 vCPUs (AMD EPYC, Intel Xeon).", "r²SCAN relaxation, 128 runs (166 atoms): 161 to 1,592 s each on 16 vCPUs (AMD EPYC, Intel Xeon).", "HSE06 single point, 4 runs (166 atoms): 442 to 631 s each on 16 vCPUs (AMD EPYC)."]}